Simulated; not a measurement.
{"formula": "SrCaPt2Zn", "space_group": "Imm2", "property": "orbital make-up of the electronic states", "method": {"name": "r²SCAN, with Löwdin's projections of the states", "program": "our DFT code", "known_error": "In our tests on 61 crystals, our DFT code and VASP agreed within 0.05 eV on a centre and 1 point on a share nine times in ten, but another choice of orbitals often changes a share by 10 to 60% of itself, and typically moves a centre by 0.1 eV, or by 0.3 for an early metal's d and 0.7 for a metal's p."}, "notes": ["Our DFT code projects the states on free atoms' orbitals, made orthogonal by Löwdin's method, and our own script averages over energy, so counts and shares are approximate.", "A shell's centre is the mean energy of the middle 80% of its filled states, over all its element's atoms, and its marks are the means around their 10% and 90% points. Its count includes its share of the bonds, so a formally empty shell has one too.", "In our tests against measurement (in arXiv:1505.05245 and arXiv:2007.11150), r²SCAN put the d states of Zn and Cd 1.6 to 3.2 eV too high.", "Energies are from the Fermi level, and states are counted down to −12 eV, or −17 for Zn 3d. A shell may have gaps between its marks, so its centre is a mean and needn't be a level. Weight in a distant band can pull a mark far out, and the centre too.", "Densities of states are of both spins, and are converged to about 5%, except beside narrow peaks and in dips. Those at the Fermi level are averaged over about 0.1 eV, so beside a steep edge they take in its tail.", "The empty d shells of Sr and Ca are projected on for the shares, and not for the counts.", "The d shells of Sr and Ca are wide enough to take in part of the neighbours' states, so their weight at the Fermi level can be too high.", "These states are calculated without spin–orbit coupling, which would split Pt 5d."], "caution": "Some of these results are doubtful; see the notes after them.", "structure": {"cell": {"a": 4.292, "b": 5.716, "c": 9.025}, "sites": [["Sr", "2a", 0, 0, 0], ["Ca", "2a", 0, 0, 0.3917], ["Pt", "4d", 0, 0.2553, 0.6986], ["Zn", "2b", 0, 0.5, 0.1967]], "relaxed_in": "r²SCAN", "starting_structure": "a calculated one from the Open Quantum Materials Database"}, "values": {"filled_shells": {"Pt 5d": {"electrons_per_atom": 9.4, "centre_eV": -3.12, "lower_mark_eV": -4.3, "upper_mark_eV": -1.9}, "Zn 3d": {"electrons_per_atom": 10.0, "centre_eV": -7.37, "lower_mark_eV": -7.5, "upper_mark_eV": -7.1}}, "states_at_the_fermi_level_per_eV_per_atom": 0.43, "mean_states_per_eV_per_atom_in_ranges_from_the_fermi_level": {"−1.5 to 0 eV": 0.33, "−0.3 to 0 eV": 0.39, "0 to 0.3 eV": 0.42, "0 to 1.5 eV": 0.51}, "shares_at_the_fermi_level_percent": {"Sr 4d": 22, "Pt 5d": 15, "Ca 3d": 14, "the rest": 48}, "states_at_the_fermi_level_per_eV_per_atom_of_its_element": {"Sr 4d": 0.47, "Ca 3d": 0.3, "Pt 5d": 0.16, "Zn 3d": 0.01}}, "ground_state": {"method": "r²SCAN", "program": "our DFT code", "energy_above_hull_meV_per_atom": 11, "magnetic_order": "none"}, "notes_on_the_results": {"notes": ["Within 1.5 eV of the Fermi level the density of states, per eV and atom and averaged over about 0.1 eV, is highest (0.89) at the upper end of that range. Within 1.5 eV of the Fermi level it is lowest (0.29) at −0.65 eV.", "The rest of the states lies in shells that aren't named, such as most elements' outer s, or in no orbital, as between the atoms. At the Fermi level it is so large that the named shells are a poor description. Most metals' empty p shells aren't projected on, so their neighbours' counts and shares take in part of that weight."]}, "run_times": {"this_property": ["Our DFT code, r²SCAN single point with density of states, 2 runs (5 atoms, 9×9×9 k-mesh, 17×17×17 k-mesh for the density of states): 37 to 39 s each on 16 vCPUs (AMD EPYC).", "Of these, the runs added for the analysis of the shells (methods run: r²SCAN) used 9.9 vCPU-minutes.", "Of these, the runs added for the analysis of the Fermi level (methods run: r²SCAN) used 10 vCPU-minutes.", "A calculation may also rest on runs that weren't added for it."]}}